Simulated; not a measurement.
{"formula": "ZnS", "space_group": "P3m1", "property": "point defect", "of": {"defect": "Al on Zn's site", "site": ["Zn", "1b", "1/3", "2/3", 0.3755]}, "method": {"name": "r²SCAN supercell at one k-point, searched from several starting structures in PBEsol, corrected for its size, and set against HSE06's band edges", "program": "VASP 6.6.1, with our DFT code for the band edges and the permittivity, and pydefect 0.10.1 for the correction"}, "notes": ["The remaining notes are on the crystal's structure and ground state.", "The gap in r²SCAN is typically 20 to 30% too narrow, by our tests."], "caution": "Some of these results are doubtful; see the notes after them.", "values": {"host_band_gap_eV": 3.38, "stable_charges": [1, 0], "transition_levels": [{"charges": "+1/0", "above_valence_band_eV": 3.35, "below_conduction_band_eV": 0.04, "kind": "shallow donor"}], "formation_energy_with_fermi_level_at_valence_band_top_eV": {"+1": -2.02, "0": 1.33, "-1": 5.17}, "formation_energy_with_fermi_level_in_mid_gap_eV": -0.33, "growth_for_these_energies": {"favours_the_defect": "most", "chemical_potentials_from_elements_at_0_K_eV": {"Al": -0.29, "Zn": 0.0}, "in_equilibrium_with": ["elemental Zn", "solid ZnAl₂S₄ from the Materials Project"]}}, "measured": ["Measured on ZnS (phase not stated): defect level below the conduction band 180 meV (for Al, donor).", "Measured on ZnS (phase not stated): defect level below the conduction band 0.1 eV (for Al, donor, Al on Zn site).", "Measured on ZnS (phase not stated): defect level below the conduction band 100 meV (for Al, donor)."], "structure": {"cell": {"a": 3.81, "c": 24.91}, "sites": [["Zn", "1a", 0, 0, 0], ["Zn", "1a", 0, 0, 0.2504], ["Zn", "1a", 0, 0, 0.6253], ["Zn", "1b", "1/3", "2/3", 0.1251], ["Zn", "1b", "1/3", "2/3", 0.3755], ["Zn", "1b", "1/3", "2/3", 0.7502], ["Zn", "1c", "2/3", "1/3", 0.5004], ["Zn", "1c", "2/3", "1/3", 0.8751], ["S", "1a", 0, 0, 0.0937], ["S", "1a", 0, 0, 0.3442], ["S", "1a", 0, 0, 0.719], ["S", "1b", "1/3", "2/3", 0.2189], ["S", "1b", "1/3", "2/3", 0.4691], ["S", "1b", "1/3", "2/3", 0.8439], ["S", "1c", "2/3", "1/3", 0.594], ["S", "1c", "2/3", "1/3", 0.9688]], "relaxed_in": "r²SCAN", "starting_structure": "a calculated one from the Materials Project"}, "ground_state": {"method": "r²SCAN", "program": "our DFT code", "energy_above_hull_meV_per_atom": 0, "magnetic_order": "none"}, "notes_on_the_results": {"notes": ["Charges from +1 to −1 were calculated, in a supercell of 112 atoms whose images lie 10.1 Å apart. There, at one mean-value k-point, away from Γ, VASP relaxed 14 defect structures with PBEsol, and then, with r²SCAN, the best at each charge that the defect held. A relaxation stops, often at its first step in the second functional, once it is predicted to gain under 4 meV more in the first or 8 meV in the second, and that gain is counted. One that runs out of steps may have up to 50 meV left. The size correction (after Kumagai and Oba) uses a static permittivity of 8.5 to 8.6 by axis. Of three sites it is on the one that is lowest at a charge of +1, by 0.02 and 0.03 eV in PBEsol. Its other charges were started only there, and on another site its levels may differ. Of the eight sites that Zn has, only three were calculated.", "Aligned by the mean electrostatic potential, HSE06's valence-band top lies 0.46 eV below r²SCAN's, and its conduction-band bottom 0.20 eV above r²SCAN's, whose gap is 2.72 eV with the supercell's settings. Unless it is said below, a deep level stays put while those edges move, so its depth changes by that edge's shift.", "The level (+1/0) is shallow: no deeper state of its electron was found by a search that began in PBEsol, and a hydrogen-like model with a calculated band mass of 0.2 free-electron masses binds it by roughly 0.039 eV. No negative state was found to be stable in the gap (though the crossing (+1/−1) lies only 0.21 eV inside the conduction band).", "At a charge of +1, it has 4 S at 2.27 Å, where Zn had 4 S at 2.33 Å.", "At a charge of −1 it or the atoms near it can rearrange, but the best such structure that was found misses being stable by 0.46 eV where it comes nearest: it has 4 S at 2.32 to 2.55 Å and 1 Zn at 2.46 Å, where Zn had 4 S at 2.33 Å, and lies 0.5 Å off the site, and one Zn atom has moved 1.2 Å towards the defect's site.", "With the Fermi level less than 2.02 eV above the valence-band top its energy is below zero, so it would form until it had pushed the Fermi level back.", "Only the nearest neighbours are listed, so longer bonds may be left out. HSE06 often makes so wide a gap too narrow, by a few tenths of an eV or, in the widest, by over 2 eV, so levels may lie further from one edge or both than is given, and one just inside the true gap may be missed. The edges' error also passes into the formation energies of charged states, and of those with a shallow or localised carrier.", "Another form of this crystal is 1 meV per atom lower, so this one may be unstable to a distortion that this supercell can't hold."], "on_the_method": {"known_error": "Twenty donors' levels were 0.15 eV from measured ones on average, but the seven deeper than 0.1 eV were 0.4 off and the worst 1.4; formation energies were 0.5 eV off for Schottky and Frenkel pairs, nearly all in halides, and a like calculation of neutral oxygen vacancies was 0.8 eV off."}}, "run_times": {"this_property": ["Our DFT code, r²SCAN single point (16 atoms, 36 k-points): 10 s on 4 vCPUs (AMD EPYC).", "Our DFT code, HSE06 single point (16 atoms, 36 k-points): 42 s on 16 vCPUs (AMD EPYC).", "Our DFT code, r²SCAN single point with band energies (16 atoms, 144 k-points, bands at 4 k-points): 22 s on 4 vCPUs (AMD EPYC).", "Our DFT code, r²SCAN DFPT Γ-point phonons, permittivity and Born charges with their ground state (16 atoms, 98 k-points, further k-points of its own for the field's response): 89 s on 16 vCPUs (AMD EPYC).", "pydefect, finite-size charge corrections, 17 runs: 2 to 7 s each on 4 vCPUs (AMD EPYC), summing to 50 s.", "Its runs, timed or not, include those on the perfect crystal, and any on an element, but not those behind its hull of competing phases."]}}